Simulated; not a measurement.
{"material": "CrSi on 4H-SiC(000-1)", "family": "contacts to silicon carbide", "design": {"semiconductor": "4H-SiC", "face": "(000-1)", "contact": "CrSi"}, "method": "Our DFT code. The contact is strained by up to 7% to fit the semiconductor's face, in up to eight orientations. For each, the learned potential PET-MAD searches where the two crystals end and how their outer atoms lie. Cells are ranked by its interface energy plus its energy for straining 1 nm of the contact. The lowest four, of those within 0.4 J/m² of the lowest, are relaxed in r²SCAN with PAW at 480 eV. Each alternates semiconductor and contact, with no vacuum and two interfaces, which are searched separately. Unless the face is polar, its barrier is the mean of the two. The electrostatic potential in the semiconductor's middle places the bulk's HSE06 band edges against r²SCAN's Fermi level, and the result is the mean over the cells. A cell's k-mesh is shifted to leave out the zone's centre and its other high-symmetry points, so that r²SCAN's narrow gap holds the Fermi level back less. VASP supplied the edges' small steps from the k-mesh to the true extrema, and the valence edge's rise by spin–orbit coupling.", "check_against_measurements": {"summary": "This method failed its comparison with measurements on such contacts. Against 8 published barriers of cleanly laid or reacted contacts on bare 6H-SiC, it was 0.39 eV off (root mean square), and 0.18 eV too high on average. Seven more, on oxygen-covered 3C-SiC, were 0.71 eV too low. Over all 15, the difference between two contacts was 0.51 eV off, which is worse than the 0.41 eV of predicting none, and had the right sign in only 12 of 23 pairs that differ by 0.2 eV or more. Most compounds, and interface energies, are unchecked. The calculated gaps are 0.11 to 0.14 eV under the measured ones in Hara's thesis (Kyoto University). So these values are this method's, and aren't known to be a real contact's.", "properties": {}}, "no_result": "1 of its 1 cells gave no result, as their electrons didn't reach self-consistency, their distances or energies were impossible, or their runs were lost.", "run_times": ["structure search with the learned potential PET-MAD (111 atoms): 932 s on 16 vCPUs (AMD EPYC)."]}